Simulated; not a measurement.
{"formula": "C6H5N5", "space_group": "Cc", "property": "orbital make-up of the electronic states", "method": {"name": "r²SCAN+rVV10, with Löwdin's projections of the states", "program": "our DFT code", "known_error": "In our tests on 61 crystals, our DFT code and VASP agreed within 0.05 eV on a centre and 1 point on a share nine times in ten, but another choice of orbitals often changes a share by 10 to 60% of itself, and typically moves a centre by 0.1 eV, or by 0.3 for an early metal's d and 0.7 for a metal's p."}, "notes": ["Our DFT code projects the states on free atoms' orbitals, made orthogonal by Löwdin's method, and our own script averages over energy, so counts and shares are approximate.", "A shell's centre is the mean energy of the middle 80% of its filled states, over all its element's atoms, and its marks are the means around their 10% and 90% points. Its count includes its share of the bonds, so a formally empty shell has one too.", "Energies are from the valence-band top, and states are counted down to −12 eV. A shell may have gaps between its marks, so its centre is a mean and needn't be a level. Weight in a distant band can pull a mark far out, and the centre too.", "The shares of the highest filled and the lowest empty state are means over any states that are degenerate with them. Those within 0.3 eV can differ, since a flatter band nearby can outweigh that state.", "The rest of the states lies in shells that aren't named, such as most elements' outer s, or in no orbital, as between the atoms.", "The remaining notes are on the crystal's structure and ground state.", "In a crystal of molecules, the gap in r²SCAN+rVV10 was typically 35 to 45% narrower than by G₀W₀ in our tests."], "caution": "Some of these results are doubtful; see the notes after them.", "structure": {"cell": {"a": 6.828, "b": 7.422, "c": 11.841, "beta": 94.32}, "sites": [["C", "4a", 0, 0.0039, 0], ["C", "4a", 0.0497, 0.3672, 0.035], ["C", "4a", 0.106, 0.0633, 0.0988], ["C", "4a", 0.1316, 0.249, 0.1148], ["C", "4a", 0.1852, 0.0692, 0.6796], ["C", "4a", 0.4223, 0.3722, 0.423], ["H", "4a", 0.0627, 0.5122, 0.0447], ["H", "4a", 0.2128, 0.3025, 0.1891], ["H", "4a", 0.3398, 0.4133, 0.3456], ["H", "4a", 0.3897, 0.1068, 0.3776], ["H", "4a", 0.4782, 0.3622, 0.9822], ["N", "4a", 0.1575, 0.2472, 0.6655], ["N", "4a", 0.2553, 0.3232, 0.754], ["N", "4a", 0.297, 0.036, 0.7754], ["N", "4a", 0.3396, 0.1968, 0.8202], ["N", "4a", 0.4478, 0.1953, 0.4417]], "relaxed_in": "r²SCAN+rVV10", "starting_structure": "a measured one from the Crystallography Open Database"}, "values": {"filled_shells": {"C 2p": {"electrons_per_atom": 2.8, "centre_eV": -4.82, "lower_mark_eV": -10.1, "upper_mark_eV": -0.7}, "H 1s": {"electrons_per_atom": 0.7, "centre_eV": -5.89, "lower_mark_eV": -9.9, "upper_mark_eV": -3.3}, "N 2p": {"electrons_per_atom": 3.4, "centre_eV": -3.61, "lower_mark_eV": -9.6, "upper_mark_eV": -0.3}}, "shares_within_0.3_eV_of_the_valence_band_top_percent": {"N 2p": 60, "C 2p": 34, "the rest": 5}, "shares_within_0.3_eV_of_the_conduction_band_bottom_percent": {"C 2p": 61, "N 2p": 36, "the rest": 3}, "shares_of_the_highest_filled_state_percent": {"N 2p": 53, "C 2p": 46, "the rest": 1}, "shares_of_the_lowest_empty_state_percent": {"C 2p": 60, "N 2p": 36, "the rest": 3}}, "ground_state": {"method": "r²SCAN+rVV10", "program": "our DFT code", "energy_above_hull_meV_per_atom": 271, "magnetic_order": "none"}, "notes_on_the_results": {"notes": ["What a shell has below the lowest energy that is counted, as in the 2s bands of N, O and F, is left out, so its count can be short. That limit may run through a band here, so the marks and centres of C 2p may depend on it.", "The remaining notes are on the crystal's structure and ground state.", "Another structure of this formula, a measured one (COD 2233071) in space group P-1, made of separate C₆H₅N₅ molecules whose atoms are bonded differently, lies 10 meV per atom below the crystal."]}, "run_times": {"this_property": ["Our DFT code, r²SCAN+rVV10 single point with density of states (32 atoms, 75 k-points, 605-point k-mesh for the density of states): 53 s on 16 vCPUs (AMD EPYC)."]}}